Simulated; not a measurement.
{"material": "amorphous SiO₂/largely crystalline HfO₂ with an oxide layer of 50% Ge and 50% Ho", "family": "dipole layers between amorphous silica and largely crystalline hafnia", "design": {"dopant": "Ho", "codopant": "Ge", "share": 50}, "added_cations_1e14_per_cm2": {"Ge": 3.63, "Ho": 3.63}, "method": "Learned potentials made this structure. NEP89 quenched the two films, and PET-MAD relaxed them, and then, with every mass set to 25 u, melted the middle of the stack at 5000 K, held it at 3200 K for 4.5 ps, cooled it to 1400 K in 9 ps and then to 100 K, and relaxed it. r²SCAN in our DFT code at 500 eV (PAW, Γ point, dipole correction) then relaxed it for up to 12 steps, towards 0.12 eV/Å. Atoms tagged 0 stayed where the potentials put them, and those tagged 2 moved as one body. The undoped stacks' and crystalline oxides' values were calculated beforehand in our DFT code, with the same PAW files. A threshold shift is the vacuum step of a blank, which is the same stack with a layer of HfO₂, less this stack's. The learned potential is poor for open 4f shells, so it melted Y in place of Ho, and only the DFT relaxation tells the two apart. There Ho is trivalent, with its 4f electrons held in the core, so their levels are left out of the gap.", "check_against_measurements": "This method missed its check: for six elements, differences between mean shifts were 0.32 V off, where 0.25 was allowed and predicting no change gives 0.44. That supports a large change's direction, and not its size. The other quantities are unchecked. No measured shift was compared for Ge. No measured shift was compared for Ho.", "limits": "There is no silicon channel, gate metal or fixed charge, and the layer was put at the interface by hand. The potentials have no explicit long-range electrostatics. PET-MAD's energies favour large dipoles more than r²SCAN's do, so it probably exaggerates differences between layers. The slab's free faces can set its gap. The melt's height is fixed by an assumed volume for each oxide, which the added thickness mostly repeats.", "note": "This is one small glass. Its step scatters from glass to glass by 0.6 to 1.2 V, depending on the layer, so only the mean of many is a prediction. A state's shares are as our DFT code divides it among the atoms, and another division would give other shares.", "caution": "Some of these results are doubtful; see the notes after them.", "zero_of_the_shifts": "The blank only adds HfO₂ to HfO₂, which should shift nothing, yet its vacuum step lies 0.26 ± 0.05 V from that of the stack with no layer, for an unknown cause. So the zero of these shifts is unsure by about that much, and those from the blank were mostly more negative than the measured ones. This layer's mean shift is negative from the blank and positive from the stack with no layer, so the calculation doesn't show which way it moves a threshold.", "threshold_shift_of_all_cells_V": {"mean": -0.225, "standard_error": 0.069, "cells": 126, "mean_from_the_stack_with_no_layer": 0.033}, "r2SCAN": {"vacuum_step_hafnia_less_silica_eV": -1.638, "slab_gap_eV": 4.371, "highest_filled_state_shares": {"O": 0.94, "Si": 0.0, "Hf": 0.05, "Ho": 0.0, "Ge": 0.0}, "lowest_empty_state_shares": {"O": 0.39, "Si": 0.0, "Hf": 0.6, "Ho": 0.0, "Ge": 0.0}, "threshold_shift_V": 0.079, "largest_force_left_eV_per_angstrom": 0.102, "dopants": {"Ge": {"effective_coordination_number": 4.19, "oxygen_bond_angstrom": 1.769, "share_of_its_oxygens_on_Si": 0.5, "share_of_its_oxygens_on_Hf": 0.31}, "Ho": {"effective_coordination_number": 5.31, "oxygen_bond_angstrom": 2.266, "share_of_its_oxygens_on_Si": 0.29, "share_of_its_oxygens_on_Hf": 0.53}}, "Si_O_Si_bridges": 41, "oxygens_on_one_Si": 15, "O_O_bonds": 0}, "structure_from_the_learned_potentials": {"cell_angstrom": [10.5, 10.5, 29.0], "elements": "O O Si O O O O Si Si O O Si O O O Si O O Si Si Si O O Si O O O Si O O Si Si O O O O O Si Si O O O Si Si O O Si O O Si O O O O O O O O O Si O Si Si O O O O Si Si O O Si O Hf O Hf O Hf Hf O O Hf Hf O O O O Hf O O O O O O O Hf O Hf O Hf O Hf O O Hf O O Hf O O O Hf O Hf O O O O O Hf O O O Hf O O O O Hf Hf O Hf Hf Hf O O O Hf O O O O O Hf O O O Ho O Ge O O Ge Ho Ge Ge Ho O O O O Ho O O O O", "tags": "0111010001010011100100100000110011000100101011101110101000011010111101111122111211212222112221121111121221112222222211111211121212211212222112221111111111111111111111", "positions_angstrom": [[2.293, 9.936, 7.163], [7.983, 0.23, 9.848], [9.86, 3.434, 18.647], [3.058, 5.048, 10.926], [10.026, 10.475, 7.368], [1.622, 6.85, 12.178], [7.614, 9.796, 6.059], [3.198, 8.731, 6.569], [0.568, 2.601, 8.636], [3.984, 6.994, 12.683], [9.346, 1.275, 5.271], [5.062, 0.532, 12.718], [1.461, 1.271, 8.644], [9.196, 4.045, 5.403], [5.854, 3.743, 10.774], [6.887, 6.544, 9.598], [5.739, 6.716, 10.743], [6.15, 9.936, 8.215], [1.002, 10.329, 8.062], [7.372, 4.113, 11.181], [3.392, 6.002, 7.445], [3.493, 7.612, 7.721], [9.83, 5.744, 12.16], [0.441, 7.893, 5.768], [5.853, 1.203, 6.253], [0.282, 7.858, 7.41], [1.754, 5.787, 7.511], [6.083, 5.442, 6.71], [7.669, 7.985, 9.37], [5.974, 9.299, 10.786], [0.398, 6.431, 8.22], [9.341, 2.633, 6.192], [4.446, 9.835, 18.015], [3.692, 2.66, 9.896], [2.081, 8.043, 5.496], [0.166, 2.857, 7.094], [4.703, 9.292, 6.087], [2.998, 4.084, 9.633], [6.062, 10.117, 6.598], [10.09, 9.16, 5.187], [8.442, 10.069, 17.898], [6.029, 2.026, 8.714], [2.912, 5.79, 12.34], [9.2, 10.286, 5.963], [0.788, 9.542, 9.49], [1.432, 3.792, 9.306], [0.432, 9.797, 11.068], [9.614, 5.577, 7.625], [9.982, 0.613, 11.362], [5.264, 2.372, 10.13], [9.699, 2.335, 9.416], [6.267, 6.156, 8.153], [5.297, 1.256, 11.291], [4.55, 5.86, 6.244], [1.7, 10.017, 12.019], [10.116, 6.56, 5.256], [7.469, 5.895, 5.937], [5.995, 3.833, 6.714], [8.076, 2.392, 7.172], [6.972, 9.481, 9.547], [4.388, 9.509, 12.635], [9.087, 5.544, 6.048], [8.889, 1.427, 10.467], [3.85, 4.76, 8.414], [10.149, 8.383, 11.461], [2.674, 4.657, 13.507], [7.828, 5.285, 10.12], [0.186, 6.868, 11.37], [6.465, 2.39, 7.196], [8.103, 2.636, 11.242], [0.412, 6.473, 9.814], [8.866, 5.268, 13.392], [3.923, 7.237, 18.509], [8.189, 0.369, 19.674], [4.727, 0.544, 21.804], [8.219, 1.806, 23.382], [3.096, 1.846, 19.616], [2.507, 8.84, 18.454], [3.078, 3.298, 18.159], [6.465, 2.957, 23.811], [9.471, 4.03, 14.258], [8.02, 5.752, 19.744], [9.965, 4.392, 22.28], [10.045, 4.659, 19.954], [4.726, 5.794, 21.798], [9.972, 0.515, 23.757], [1.215, 0.549, 21.799], [4.721, 7.053, 23.38], [2.638, 3.087, 15.989], [9.54, 1.949, 19.301], [9.974, 8.207, 23.809], [8.222, 8.522, 21.996], [4.724, 8.521, 21.991], [6.444, 9.898, 20.192], [6.618, 7.96, 13.212], [4.72, 1.806, 23.382], [6.602, 1.718, 19.26], [4.884, 5.865, 19.681], [10.105, 8.0, 16.588], [6.442, 3.201, 17.98], [1.304, 0.025, 17.99], [1.216, 1.806, 23.381], [6.349, 4.436, 20.148], [1.216, 3.273, 21.99], [1.218, 7.057, 23.376], [2.821, 8.715, 16.4], [10.126, 1.666, 15.164], [1.321, 5.652, 19.496], [6.475, 0.516, 23.754], [4.718, 3.268, 21.988], [2.968, 5.764, 23.742], [9.972, 9.644, 22.283], [8.214, 5.799, 21.799], [2.967, 4.387, 22.277], [8.216, 3.272, 21.992], [1.21, 5.797, 21.796], [1.074, 3.032, 18.883], [1.296, 7.528, 19.281], [6.473, 6.978, 19.734], [2.468, 5.15, 15.615], [4.659, 1.97, 17.575], [2.969, 8.204, 23.808], [4.823, 4.488, 18.081], [4.783, 0.565, 19.544], [3.023, 4.734, 20.089], [6.469, 5.764, 23.755], [4.066, 1.374, 13.716], [6.469, 8.206, 23.813], [4.7, 7.716, 16.652], [6.474, 9.639, 22.285], [8.227, 0.548, 21.801], [1.061, 1.034, 19.712], [8.236, 8.209, 17.33], [6.467, 4.391, 22.282], [9.007, 7.032, 18.718], [9.966, 2.958, 23.809], [2.969, 0.515, 23.75], [8.22, 7.054, 23.384], [2.968, 2.956, 23.808], [5.285, 9.282, 15.37], [10.042, 10.111, 20.217], [1.221, 8.524, 21.986], [9.965, 5.765, 23.752], [2.972, 9.64, 22.283], [7.479, 2.828, 16.258], [2.046, 5.142, 17.651], [2.946, 9.871, 20.155], [2.424, 8.792, 13.576], [0.303, 8.808, 14.212], [9.138, 3.013, 15.68], [4.063, 6.205, 15.603], [8.229, 4.074, 18.523], [10.204, 7.369, 14.965], [3.957, 0.411, 16.073], [6.77, 9.298, 14.346], [5.4, 8.026, 11.926], [0.082, 10.221, 15.987], [1.02, 6.249, 14.959], [8.758, 6.534, 14.418], [2.025, 0.287, 14.984], [6.511, 0.319, 13.473], [1.987, 2.148, 14.024], [8.168, 9.222, 15.349], [6.582, 7.267, 16.901], [10.103, 3.656, 17.018], [7.504, 4.756, 12.68]]}, "structure_after_r2SCAN": {"cell_angstrom": [10.5, 10.5, 29.0], "elements": "O O Si O O O O Si Si O O Si O O O Si O O Si Si Si O O Si O O O Si O O Si Si O O O O O Si Si O O O Si Si O O Si O O Si O O O O O O O O O Si O Si Si O O O O Si Si O O Si O Hf O Hf O Hf Hf O O Hf Hf O O O O Hf O O O O O O O Hf O Hf O Hf O Hf O O Hf O O Hf O O O Hf O Hf O O O O O Hf O O O Hf O O O O Hf Hf O Hf Hf Hf O O O Hf O O O O O Hf O O O Ho O Ge O O Ge Ho Ge Ge Ho O O O O Ho O O O O", "tags": "0111010001010011100100100000110011000100101011101110101000011010111101111122111211212222112221121111121221112222222211111211121212211212222112221111111111111111111111", "positions_angstrom": [[2.293, 9.936, 7.163], [8.006, 0.212, 9.849], [10.106, 3.366, 18.368], [3.095, 5.126, 10.817], [10.026, 10.475, 7.368], [1.704, 6.876, 12.124], [7.614, 9.796, 6.059], [3.198, 8.731, 6.569], [0.568, 2.601, 8.636], [4.065, 7.007, 12.613], [9.346, 1.275, 5.271], [5.236, 0.507, 12.663], [1.461, 1.271, 8.644], [9.196, 4.045, 5.403], [5.879, 3.736, 10.785], [6.946, 6.52, 9.575], [5.833, 6.669, 10.744], [6.15, 9.936, 8.215], [1.002, 10.329, 8.062], [7.406, 4.104, 11.162], [3.392, 6.002, 7.445], [3.493, 7.612, 7.721], [9.887, 5.782, 12.061], [0.441, 7.893, 5.768], [5.853, 1.203, 6.253], [0.282, 7.858, 7.41], [1.754, 5.787, 7.511], [6.083, 5.442, 6.71], [7.713, 7.971, 9.338], [5.968, 9.261, 10.723], [0.398, 6.431, 8.22], [9.341, 2.633, 6.192], [4.682, 9.753, 17.762], [3.7, 2.668, 9.921], [2.081, 8.043, 5.496], [0.166, 2.857, 7.094], [4.703, 9.292, 6.087], [3.0, 4.077, 9.61], [6.062, 10.117, 6.598], [10.09, 9.16, 5.187], [8.708, 10.035, 17.613], [6.029, 2.026, 8.714], [2.992, 5.813, 12.247], [9.2, 10.286, 5.963], [0.814, 9.535, 9.475], [1.432, 3.783, 9.317], [0.503, 9.824, 11.055], [9.614, 5.577, 7.625], [10.022, 0.612, 11.352], [5.28, 2.378, 10.123], [9.701, 2.326, 9.414], [6.267, 6.156, 8.153], [5.347, 1.221, 11.227], [4.55, 5.86, 6.244], [1.809, 10.059, 11.946], [10.116, 6.56, 5.256], [7.469, 5.895, 5.937], [5.995, 3.833, 6.714], [8.076, 2.392, 7.172], [7.003, 9.463, 9.522], [4.545, 9.494, 12.676], [9.087, 5.544, 6.048], [8.908, 1.413, 10.475], [3.85, 4.76, 8.414], [10.212, 8.418, 11.452], [2.802, 4.609, 13.342], [7.871, 5.234, 10.058], [0.261, 6.917, 11.335], [6.465, 2.39, 7.196], [8.127, 2.624, 11.252], [0.469, 6.499, 9.795], [8.963, 5.278, 13.295], [4.201, 7.177, 18.187], [8.428, 0.325, 19.385], [4.968, 0.483, 21.498], [8.46, 1.744, 23.077], [3.33, 1.777, 19.368], [2.769, 8.773, 18.125], [3.31, 3.226, 17.915], [6.706, 2.896, 23.506], [9.636, 4.001, 14.028], [8.258, 5.678, 19.446], [10.206, 4.33, 21.974], [10.291, 4.569, 19.661], [4.967, 5.732, 21.492], [10.213, 0.454, 23.451], [1.457, 0.488, 21.493], [4.962, 6.992, 23.074], [2.858, 3.03, 15.788], [9.776, 1.876, 18.999], [10.216, 8.145, 23.504], [8.463, 8.46, 21.691], [4.965, 8.459, 21.685], [6.69, 9.83, 19.887], [6.803, 7.927, 13.109], [4.961, 1.744, 23.077], [6.842, 1.661, 18.996], [5.113, 5.794, 19.373], [10.393, 7.979, 16.438], [6.672, 3.131, 17.713], [1.551, -0.059, 17.671], [1.458, 1.745, 23.076], [6.577, 4.363, 19.842], [1.457, 3.212, 21.684], [1.459, 6.995, 23.071], [3.154, 8.657, 16.052], [10.423, 1.676, 14.902], [1.548, 5.621, 19.227], [6.717, 0.454, 23.448], [4.96, 3.206, 21.682], [3.209, 5.703, 23.436], [10.213, 9.582, 21.977], [8.456, 5.738, 21.494], [3.208, 4.325, 21.972], [8.457, 3.211, 21.686], [1.452, 5.736, 21.491], [1.31, 2.928, 18.586], [1.604, 7.484, 19.033], [6.716, 6.895, 19.418], [2.741, 5.105, 15.409], [4.89, 1.878, 17.347], [3.21, 8.142, 23.502], [5.058, 4.416, 17.788], [5.025, 0.507, 19.25], [3.258, 4.669, 19.804], [6.711, 5.703, 23.45], [4.294, 1.361, 13.694], [6.71, 8.144, 23.507], [5.024, 7.643, 16.364], [6.716, 9.578, 21.98], [8.468, 0.487, 21.495], [1.308, 0.936, 19.405], [8.51, 8.146, 17.131], [6.709, 4.329, 21.976], [9.309, 6.988, 18.525], [10.208, 2.896, 23.504], [3.21, 0.453, 23.444], [8.462, 6.992, 23.078], [3.209, 2.894, 23.502], [5.664, 9.325, 15.281], [10.281, 10.038, 19.919], [1.462, 8.462, 21.68], [10.207, 5.704, 23.446], [3.213, 9.578, 21.977], [7.735, 2.717, 16.011], [2.289, 5.089, 17.417], [3.157, 9.801, 19.844], [2.562, 8.786, 13.478], [0.464, 8.79, 14.052], [9.374, 2.977, 15.434], [4.36, 6.114, 15.363], [8.466, 3.99, 18.247], [10.452, 7.33, 14.822], [4.167, 0.335, 15.841], [7.062, 9.306, 14.173], [5.506, 7.994, 11.898], [0.214, 10.21, 15.759], [1.333, 6.298, 14.818], [8.972, 6.485, 14.397], [2.196, 0.221, 14.812], [6.753, 0.299, 13.271], [2.154, 2.087, 13.915], [8.486, 9.21, 15.135], [6.896, 7.158, 16.644], [10.345, 3.648, 16.75], [7.563, 4.796, 12.639]]}, "notes_on_the_results": {"known_limit": "Where our DFT code holds a lanthanide's 4f shell in the core, it uses pslibrary's PAW files with an added f projector. That projector was set by agreement with VASP, so a repeat in VASP isn't wholly independent. "}, "run_times": ["melt and quench of 2 cells with the learned potential PET-MAD, 64 runs (166 atoms): 2,345 to 5,804 s each on 4 vCPUs (AMD EPYC, Intel Xeon).", "r²SCAN relaxation in our DFT code, 127 runs (166 atoms): 104 to 1,293 s each on 16 vCPUs (AMD EPYC, Intel Xeon).", "HSE06 single point in our DFT code, 4 runs (166 atoms): 643 to 992 s each on 16 vCPUs (AMD EPYC)."]}